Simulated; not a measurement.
{"formula": "YSeS", "space_group": "Immm", "property": "Bader charges", "method": {"name": "r²SCAN, with Bader's analysis of the density", "program": "our DFT code", "known_error": "In our tests on over 100 crystals, our DFT code's and VASP's mean charges of an element differed by 0.01 e in the median, and by about 0.3 e at most, in perchlorates, where our DFT code's match a calculation with all the electrons."}, "notes": ["A Bader charge is not an oxidation state: in a salt it's usually smaller, and in an alloy it also counts how the atoms share the space.", "Our own script averages the atoms' charges, and gives any maximum of the density on a bond between two like atoms of a non-metal or metalloid to those atoms."], "values": {"mean_charges_e": {"Y": 2.0, "Se": -0.68, "S": -1.32}, "mean_basin_volumes_Å3": {"Y": 14.6, "Se": 29.2, "S": 28.1}}, "structure": {"cell": {"a": 4.036, "b": 5.431, "c": 13.13}, "sites": [["Y", "4i", 0, 0, 0.3449], ["Se", "4g", 0, 0.2801, 0], ["S", "4j", 0.5, 0, 0.2116]], "relaxed_in": "r²SCAN", "starting_structure": "a calculated one from the Alexandria database"}, "ground_state": {"method": "r²SCAN", "program": "our DFT code", "energy_above_hull_meV_per_atom": 16, "magnetic_order": "none"}, "notes_on_the_results": {"notes": ["The remaining notes are on the crystal's structure and ground state.", "An estimate puts this formula's other structure higher. It rests on a stored DFT result in our DFT code's r²SCAN+rVV10, shifted by a fit to the scale of our DFT code's r²SCAN. Only the shift depends on a structure that a learned potential relaxed.", "At its size, the gap in r²SCAN is typically 20 to 40% too narrow, by our tests, and can be under half the real one."]}, "run_times": {"this_property": ["Our DFT code, r²SCAN single point with Bader charges (6 atoms, 243 k-points): 9 s on 4 vCPUs (AMD EPYC)."]}}